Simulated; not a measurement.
{"formula": "HfSe2IBr", "space_group": "P-1", "property": "relaxed structure and formation energy", "method": {"name": "r²SCAN+rVV10", "program": "dft", "known_error": "On layered crystals in our tests, it missed measured formation enthalpies by 0.08 eV per atom and volumes by 1.9% on average. Its competing phases and elements may have used any of our builds. Put on one zero, their energies agreed within 0.13 meV per atom in nine of ten, but about one magnetic run in fifty ended in another state."}, "notes": ["A learned potential took the relaxation's first steps, and DFT finished it. No distortion of lower symmetry was looked for, except any that an order of spins or orbitals brings, so the crystal may be unstable against one.", "The values with spin–orbit coupling rest on a further run, with no atom moved. All the others leave it out.", "The hull is built from a list of measured and predicted phases of these elements, in the same method. Most of those were relaxed by a learned potential and then loosely by DFT, which in a few left the potential's cell as it was.", "In our tests the cohesive energies of 22 transition metals missed by 0.4 eV per atom on average, and a compound carries its elements' errors in proportion.", "A label such as Se1 counts that element's sites, in the structure's order.", "Our list of phases has no other structure of this formula, so none was compared.", "The gap in r²SCAN+rVV10 is typically 20 to 30% too narrow, by our tests."], "values": {"formation_energy_eV_per_atom": -1.1, "energy_above_hull_meV_per_atom": 17, "cohesive_energy_eV_per_atom": 4.11, "band_gap_eV": 1.61, "gap_is_direct": false, "least_direct_gap_eV": 1.68, "density_g_per_cm3": 6.1, "volume_Å3_per_atom": 29.56, "magnetic_order": "none", "formation_energy_with_spin_orbit_eV_per_atom": -1.091, "band_gap_with_spin_orbit_eV": 1.57, "least_direct_gap_with_spin_orbit_eV": 1.63, "dimensions_of_bonding": 2, "is_polar": false, "nearest_neighbours_Å": {"Se–Se": 2.34, "Hf–Br": 2.69, "Hf–I": 2.94}, "neighbours": {"Hf": "2 Br at 2.69 and 2.81 Å, 4 Se (2 at 2.72, 1 at 2.73 and 1 at 2.76 Å) and 2 I at 2.94 and 3.05 Å", "Se1": "1 Se at 2.34 Å and 2 Hf at 2.73 and 2.76 Å", "Se2": "1 Se at 2.34 Å and 2 Hf at 2.72 Å", "I": "2 Hf at 2.94 and 3.05 Å (102° apart)", "Br": "2 Hf at 2.69 and 2.81 Å (104° apart)"}, "shortest_distances_of_other_pairs_Å": {"Hf–Hf": 3.45}, "lowest_mixture_of_other_formulas": [{"formula": "HfSe3", "space_group": "P2_1/m", "share_of_atoms": 0.4, "formation_energy_eV_per_atom": -1.173, "structure_is_from": "the Materials Project"}, {"formula": "HfBr4", "space_group": "P2/c", "share_of_atoms": 0.25, "formation_energy_eV_per_atom": -1.57, "structure_is_by_analogy": true}, {"formula": "HfI4", "space_group": "C2/c", "share_of_atoms": 0.25, "formation_energy_eV_per_atom": -1.024, "structure_is_from": "the Materials Project"}, {"formula": "Se", "share_of_atoms": 0.1}], "energy_above_that_mixture_meV_per_atom": 17}, "structure": {"cell": {"a": 7.008, "b": 7.079, "c": 7.386, "alpha": 67.86, "beta": 71.4, "gamma": 62.21}, "sites": [["Hf", "2i", 0.1285, 0.2249, 0.5], ["Se", "2i", 0.0543, 0.5936, 0.1828], ["Se", "2i", 0.2573, 0.4642, 0.6146], ["I", "2i", 0.42, 0.8381, 0.7586], ["Br", "2i", 0.1563, 0.9893, 0.2726]], "relaxed_in": "r²SCAN+rVV10", "before_relaxation": {"source": "a calculated one from the Open Quantum Materials Database", "space_group": "P-1", "cell": {"a": 7.071, "b": 7.114, "c": 7.774, "alpha": 69.1, "beta": 70.05, "gamma": 62.09}, "sites": [["Hf", "2i", 0.129, 0.2243, 0.4998], ["Se", "2i", 0.0627, 0.5814, 0.1956], ["Se", "2i", 0.2531, 0.471, 0.6022], ["I", "2i", 0.412, 0.8499, 0.7451], ["Br", "2i", 0.16, 0.9838, 0.2799]]}}, "notes_on_the_results": {"notes": ["Through its 4 Se, 2 I and 2 Br, Hf shares a face with 1 Hf, and edges with 2 Hf.", "The strongest bonds, judged by their lengths, form layers, and the shortest contact between those is Se–Br at 3.72 Å.", "The formation energy is relative to hcp Hf, trigonal Se, solid I₂ and solid Br₂.", "No moments survive from a start with parallel spins.", "The band gap is indirect, from a point near k = (0.41, 0.13, 0.6) to a point near k = (0.28, 0.17, −0.1). The least direct gap lies at a point near k = (0.45, 0.22, −0.28). Here k is in the reciprocal axes of the conventional cell."]}, "run_times": {"relaxation_and_ground_state": ["The learned potential PET-MAD, first guess at the structure, which DFT may not use (10 atoms): 16 s on 4 vCPUs (AMD EPYC).", "r²SCAN+rVV10 single point (10 atoms, 36 k-points, spin-polarised): 10 s on 16 vCPUs (Intel Xeon).", "r²SCAN+rVV10 single point (10 atoms, 3×3×3 k-mesh): 17 s on 4 vCPUs (Intel Xeon).", "r²SCAN+rVV10 relaxation, 2 runs (10 atoms): 15 s (150 k-points, 2 steps) and 16 s (36 k-points, 8 steps) on 16 vCPUs (Intel Xeon).", "r²SCAN+rVV10 single point with band energies, 3 runs (10 atoms, 48 k-points): from 8 s (bands at 60 k-points) to 22 s (bands at 126 k-points) on 16 vCPUs, summing to 45 s.", "r²SCAN+rVV10+SOC single point with band energies (10 atoms, 3×3×3 k-mesh, bands at 15 k-points): 34 s on 16 vCPUs (Intel Xeon).", "Together these used 34 vCPU-minutes."]}}